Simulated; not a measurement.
{"formula": "Ba3SrZn2W2O12", "space_group": "R3m", "property": "point defect", "of": {"defect": "La on Ba's site", "site": ["Ba", "3a", 0, 0, 0.4997]}, "method": {"name": "r²SCAN supercell at one k-point, searched from several starting structures in PBEsol, relaxed in VASP, given its energies by single points in our DFT code, corrected for its size, and set against HSE06's band edges", "program": "VASP 6.6.1 for the supercells' structures, with our DFT code for their energies, our DFT code for the band edges and the permittivity, and pydefect 0.10.1 for the correction", "known_error": "Twenty donors' levels were 0.15 eV from measured ones on average, but the seven deeper than 0.1 eV were 0.4 off and the worst 1.4; formation energies were 0.5 eV off for Schottky and Frenkel pairs, nearly all in halides, and a like calculation of neutral oxygen vacancies was 0.8 eV off. All those tests but the oxygen vacancies' had VASP's energies for the supercells, and not our DFT code's. The cells weren't relaxed again in our DFT code, which would usually change the energies only slightly. A capture's relaxation and emission peak are more sensitive to that."}, "notes": ["Charges from +1 to −1 were calculated, in a supercell of 60 atoms whose images lie 9.9 Å apart. There, at one mean-value k-point, away from Γ, VASP relaxed twelve defect structures with PBEsol, and then, with r²SCAN, the best at each charge that the defect held. A relaxation stops, often at its first step in the second functional, once it is predicted to gain under 4 meV more in the first or 8 meV in the second, and that gain is counted. One that runs out of steps may have up to 50 meV left. The size correction (after Kumagai and Oba) uses a static permittivity of 34 to 36 by axis. Of three sites it is on the one that is lowest at a charge of +1, by 0.07 and 0.17 eV in PBEsol. Its other charges were started only there, and on another site its levels may differ.", "Only the nearest neighbours are listed, so longer bonds may be left out. In such a compound of W, HSE06's gap may be too wide as well as too narrow, and the levels' depths err with it. The edges' error also passes into the formation energies of charged states, and of those with a shallow or localised carrier.", "The remaining notes are on the crystal's structure and ground state.", "In a wide-gap oxide of Ti, V, Nb, Ta, Mo or W, the gap in r²SCAN is typically 0 to 15% below the measured edge of absorption, by our tests."], "caution": "Some of these results are doubtful; see the notes after them.", "structure": {"cell": {"a": 5.716, "c": 27.984}, "sites": [["Ba", "3a", 0, 0, 0], ["Ba", "3a", 0, 0, 0.2499], ["Ba", "3a", 0, 0, 0.4997], ["Sr", "3a", 0, 0, 0.7498], ["Zn", "3a", 0, 0, 0.1246], ["Zn", "3a", 0, 0, 0.6251], ["W", "3a", 0, 0, 0.3756], ["W", "3a", 0, 0, 0.8739], ["O", "9b", 0.1576, 0.8424, 0.8339], ["O", "9b", 0.1599, 0.8401, 0.3362], ["O", "9b", 0.1745, 0.8255, 0.0816], ["O", "9b", 0.1748, 0.8252, 0.5806]], "relaxed_in": "r²SCAN", "starting_structure": "a calculated one from the Materials Project"}, "values": {"host_band_gap_eV": 4.48, "stable_charges": [1, 0], "further_charges_may_be_stable": true, "transition_levels": [{"charges": "+1/0", "above_valence_band_eV": 3.85, "below_conduction_band_eV": 0.63, "kind": "electron localised at the defect"}], "formation_energy_with_fermi_level_at_valence_band_top_eV": {"+1": -3.03, "0": 0.82}, "formation_energy_with_fermi_level_in_mid_gap_eV": -0.79, "growth_for_these_energies": {"favours_the_defect": "most", "chemical_potentials_from_elements_at_0_K_eV": {"La": -4.47, "Ba": -3.18}, "in_equilibrium_with": ["the phases into which the crystal would decompose, in its place", "elemental Zn", "solid Ba₂ZnWO₆ from the Materials Project", "solid Sr₂ZnWO₆ from the Materials Project", "solid ZnO from the Materials Project", "solid SrWO₄ from the Materials Project", "solid BaLa₂WO₇ from the Materials Project"]}, "unpaired_electrons": {"+1": 0, "0": 1}, "capture_of_a_carrier": {"charge_before": 0, "captures": "hole", "zero_phonon_line_eV": 3.85, "relaxation_energy_eV": 0.95, "mean_phonon_energy_meV": 74, "huang_rhys_factor": 12.8, "classical_barrier_to_nonradiative_capture_eV": 2.22, "emission_peak_if_radiative_eV": 2.9, "emission_width_at_300_K_eV": 0.66}}, "ground_state": {"method": "r²SCAN", "program": "our DFT code", "energy_above_hull_meV_per_atom": 6, "magnetic_order": "none"}, "notes_on_the_results": {"notes": ["Aligned by the mean electrostatic potential, HSE06's valence-band top lies 0.83 eV below r²SCAN's, and its conduction-band bottom 0.35 eV above r²SCAN's, whose gap is 3.31 eV with the supercell's settings. These values leave out spin–orbit coupling, which narrows the ground state's gap by 0.09 eV. Unless it is said below, a deep level stays put while those edges move, so its depth changes by that edge's shift.", "The formation energies and levels are from single points in our DFT code with r²SCAN, at the same k-point, on the structures that VASP relaxed: the perfect cell's and the defect's at charges of +1 and 0, and also as the trapped electron distorts it. The elements' energies are our DFT code's too, as the chemical potentials are. The structures, the spins, the orbitals that decide which states count and the relaxation that follows a capture are VASP's. So are r²SCAN's own gap and band edges above, and the energy by which the perfect crystal traps a carrier, which therefore compares only roughly with the energies here.", "At the level (+1/0) the electron is localised on a single W (one with 6 O neighbours). Its energy is taken from the orbital that it fills, in the distorted cell with that orbital empty, since r²SCAN would spread it out, and moves with the conduction-band bottom from r²SCAN to HSE06. It isn't known whether the defect can turn negative, since no starting structure put a second electron into the first one's distortion.", "At a charge of +1, it has 12 O at 2.70 to 2.81 Å and 1 W at 3.41 Å, where Ba had 12 O at 2.85 Å and 1 W at 3.47 Å. At a charge of 0 the defect has the localised electron. 70% of its orbital is on one W, with 13% in all on two O nearby. The W's 6 bonds to O, of 1.91 to 1.94 Å, change by between −0.01 and +0.08 Å.", "These energies put the crystal 6 meV per atom above its competing phases of other formulas, which is within the functional's error, so it is taken as level with them, which narrows the chemical potentials' range or fixes them.", "At a charge of 0 the defect can capture a hole from the valence-band top, which frees 3.85 eV. The atoms then move, by 2.4 amu^½ Å in mass-weighted distance, and give 0.95 eV to phonons, so the emission peaks at 2.90 eV. Of that relaxation, 0.40 eV is the correction for the cell's size, mostly for the ions' polarisation beyond it. The motion and its forces are only those within the cell. By the forces that set off that motion, the phonons' mean energy is 74 meV, and so the Huang–Rhys factor is 13. That makes the band 0.62 eV wide at half its height in the cold, and 0.66 eV at 300 K. The two states' parabolas cross 2.2 eV up, which is the classical barrier to capture without light. Any error in HSE06's gap passes into these energies. Stiff modes rule the phonons' mean energy, so the Huang–Rhys factor is a lower bound. The hole is taken from its band's edge, though by this method it first traps itself in this crystal, by 0.55 eV, which would lower the zero-phonon line by as much. In our tests in GaN, this method's emission peaks were 0.15 to 0.9 eV too low.", "Where La has a partly filled d or f shell, its levels are less sure, since r²SCAN misplaces such a shell. At a charge of −1 the extra electrons spread widely from each of the search's usual starting structures that settled in PBEsol, whose conduction band lies too low. A DX centre isn't ruled out.", "By this method an electron also traps itself in the perfect crystal, by 0.46 eV, so no more than the rest of its depth binds it to the defect.", "O₂ is taken as no richer than at 1000 K and 1 bar, and all else is at 0 K. With the Fermi level less than 3.03 eV above the valence-band top its energy is below zero, so it would form until it had pushed the Fermi level back."]}, "run_times": {"this_property": ["Our DFT code, r²SCAN single point (20 atoms, 32 k-points): 15 s on 4 vCPUs (Intel Xeon).", "Our DFT code, HSE06 single point with band energies (20 atoms, 25 k-points, bands at 3 k-points): 63 s on 16 vCPUs (AMD EPYC).", "Our DFT code, r²SCAN single point with band energies (20 atoms, 108 k-points, bands at 4 k-points): 24 s on 4 vCPUs (Intel Xeon).", "Our DFT code, r²SCAN DFPT Γ-point phonons, permittivity and Born charges with their ground state (20 atoms, 32 k-points, further k-points of its own for the field's response): 41 s on 16 vCPUs (AMD EPYC).", "pydefect, finite-size charge corrections, 16 runs: 2 to 8 s each on 4 vCPUs, summing to 50 s.", "Our DFT code, r²SCAN single point, 4 runs (60 atoms, 1 k-point): from 31 s (charged cell) to 78 s (spin-polarised) on 4 vCPUs (Intel Xeon), summing to 3.0 min.", "Our DFT code, r²SCAN single point with band energies (20 atoms, 108 k-points, bands at 13 k-points): 57 s on 4 vCPUs (Intel Xeon).", "Its runs, timed or not, include those on the perfect crystal, and any on an element, but not those behind its hull of competing phases."]}}